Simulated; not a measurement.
{"formula": "Nb3InBi5", "space_group": "P6/mmm", "property": "electric field gradients and quadrupole couplings", "method": {"name": "r²SCAN+rVV10", "program": "dft", "known_error": "In our tests on 74 crystals, 83 quadrupole couplings of various elements lay typically 10% from the measured ones, and within 25% four times in five, though small ones can be far off."}, "notes": ["The gradients are for atoms at rest. Vzz is the tensor's principal value of largest size. A coupling is the size of eQVzz/h, for the isotope's tabulated quadrupole moment Q (Stone, IAEA, INDC(NDS)-0833, 2021, and for Bi arXiv:2503.19488). A site's number counts its element's sites in the structure's order. The gradients are calculated with harder PAW data than usual, which can change the gradients at elements other than Bi by about a tenth.", "Spin–orbit coupling is left out, which can move the gradients at and beside In and Bi. In our tests it moved some heavy elements' by next to nothing, and Bi's in Bi₂Se₃ by over half."], "caution": "Some of these results are doubtful; see the notes after them.", "structure": {"cell": {"a": 5.797, "c": 8.863}, "sites": [["Nb", "3f", 0.5, 0, 0], ["In", "1b", 0, 0, 0.5], ["Bi", "1a", 0, 0, 0], ["Bi", "4h", "1/3", "2/3", 0.2826]], "relaxed_in": "r²SCAN+rVV10", "starting_structure": "a calculated one from the Open Quantum Materials Database"}, "values": {"sites": {"Nb": {"Vzz_1e21_V_per_m2": -13.1, "asymmetry": 0.56, "isotope": "93Nb", "quadrupole_coupling_size_MHz": 101, "highest_NQR_line_MHz": 16.4}, "In": {"Vzz_1e21_V_per_m2": -1.39, "asymmetry": 0.0, "isotope": "115In", "quadrupole_coupling_size_MHz": 26.0, "highest_NQR_line_MHz": 4.33}, "Bi1": {"Vzz_1e21_V_per_m2": 86.7, "asymmetry": 0.0, "Vzz_axis": "along c", "isotope": "209Bi", "quadrupole_coupling_size_MHz": 885, "highest_NQR_line_MHz": 147}, "Bi2": {"Vzz_1e21_V_per_m2": -65.1, "asymmetry": 0.0, "Vzz_axis": "along c", "isotope": "209Bi", "quadrupole_coupling_size_MHz": 664, "highest_NQR_line_MHz": 111}}}, "ground_state": {"method": "r²SCAN+rVV10", "program": "dft", "energy_above_hull_meV_per_atom": 99, "magnetic_order": "none"}, "notes_on_the_results": {"notes": ["By Löwdin's projections, Bi1's p orbital along the axis of Vzz holds 0.97 electrons, and the two across it 1.22 each on average; Bi2's p orbital along the axis of Vzz holds 1.23 electrons, and the two across it 0.99 each on average. These counts move charge from anions to cations, so they compare only between sites with like neighbours, and to about 0.03 electron. In our tests such counts followed large changes of a gradient, but not always those of about 10%.", "At Nb and In, a coarser mesh of k-points may change the gradient by up to a quarter, or by 0.04 × 10²¹ V/m² where it is small."]}, "run_times": {"this_property": ["r²SCAN+rVV10 single point with electric field gradients, 2 runs (9 atoms, 800 eV cutoff): 24 s (847 k-points) and 42 s (1,960 k-points) on 16 vCPUs (AMD EPYC).", "r²SCAN+rVV10 single point (9 atoms, 486 k-points): 31 s on 4 vCPUs (AMD EPYC).", "Together these used 20 vCPU-minutes."]}}